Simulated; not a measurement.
{"formula": "BiCdO2Cl", "space_group": "P2_1/m", "property": "relaxed structure and ground state", "method": {"name": "r²SCAN", "program": "dft", "spin_orbit_shift_from": {"band gap": "r²SCAN+SOC", "formation energy": "r²SCAN+SOC"}, "in_general": "The crystal is relaxed with density functional theory in a plane-wave PAW code, using r²SCAN, a meta-GGA functional, with spin. DFT starts from a learned potential's guess (PET-MAD or PET-OMat) where that lies near the starting structure, and from the starting structure too where the guess goes far. A few collinear magnetic orders are tried wherever a moment survives, and the relaxation keeps the starting symmetry unless such an order lowers it. All this is at 0 K, for perfectly ordered crystals, without zero-point energy, spin–orbit coupling, a Hubbard U or long-range dispersion forces."}, "structure": {"cell": {"a": 6.122, "b": 4.153, "c": 7.612, "beta": 100.81}, "sites": [["Bi", "2e", 0.1888, 0.25, 0.4031], ["Cd", "2e", 0.1597, 0.25, 0.9059], ["O", "2e", 0.9574, 0.25, 0.5933], ["O", "2e", 0.9885, 0.25, 0.1459], ["Cl", "2e", 0.5388, 0.25, 0.8141]], "relaxed_in": "r²SCAN", "starting_structure": "a measured one from the Crystallography Open Database", "before_relaxation": {"space_group": "P2_1/m", "cell": {"a": 6.059, "b": 4.14, "c": 7.588, "beta": 101.53}, "sites": [["Bi", "2e", 0.1899, 0.25, 0.4046], ["Cd", "2e", 0.1637, 0.25, 0.9092], ["O", "2e", 0.945, 0.25, 0.6], ["O", "2e", 0.987, 0.25, 0.136], ["Cl", "2e", 0.536, 0.25, 0.8182]]}}, "values": {"volume_Å3_per_atom": 19.01, "density_g_per_cm3": 6.79, "formation_energy_eV_per_atom": -1.383, "cohesive_energy_eV_per_atom": 3.45, "band_gap_eV": 3.45, "least_direct_gap_eV": 3.57, "formation_energy_with_spin_orbit_eV_per_atom": -1.299, "band_gap_with_spin_orbit_eV": 3.35, "magnetic_order": "none"}, "measured": ["Measured at 293 K: a = 6.059 Å, b = 4.140 Å, c = 7.588 Å and β = 101.53° (Kirik et al., Acta Crystallographica C, 2001; COD 2012362). The relaxed volume is 1.9% larger. In the measured cell, the relaxed fractional coordinates put every atom within 0.10 Å of its measured place."], "notes_on_the_results": {"notes": ["Relaxed BiCdO₂Cl: space group P2_1/m, 10 atoms in the primitive cell, 19.01 Å³ per atom, 6.79 g/cm³", "Neighbours: Bi has 4 O (1 at 2.11, 1 at 2.21 and 2 at 2.26 Å) and 2 Cl at 3.30 Å [1 more Cl at 3.44 Å]. Cd has 4 O (3 at 2.27 and 1 at 2.47 Å) and 3 Cl (1 at 2.55 and 2 at 3.28 Å) [1 more Cl at 3.73 Å]. O1 has 3 Bi (1 at 2.21 and 2 at 2.26 Å) and 1 Cd at 2.47 Å. O2 has 1 Bi at 2.11 Å and 3 Cd at 2.27 Å. Cl has 3 Cd (1 at 2.55 and 2 at 3.28 Å) and 2 Bi at 3.30 Å. The shortest Cd–Cd distance is 3.35 Å, Bi–Cd 3.54 Å and Bi–Bi 3.62 Å.", "The strongest bonds, judged by their lengths, form layers, and the shortest contact between those is Cd–Cl at 3.28 Å. The longer bonds between the layers would make it count as three-dimensional if all were about 0.1 Å shorter, so calling it layered says little about how firmly the layers hold.", "Formation energy: −1.383 eV per atom, from rhombohedral Bi (space group R-3m), hcp Cd (space group P6_3/mmc), O₂ molecules and Cl₂ molecules.", "Magnetism: no moments survive from a start with parallel spins.", "Band gap (r²SCAN): 3.45 eV, indirect, from a point near k = (0.28, 0, 0.27) to the zone-boundary point k = (0, 0, 0.5). The least direct gap is 3.57 eV, at the zone-boundary point k = (0, 0, 0.5). Here k is in the reciprocal axes of the conventional cell.", "Band gap in r²SCAN, with spin–orbit coupling: 3.35 eV, against 3.45 eV without it. With it the least direct gap is 3.49 eV.", "In r²SCAN the coupling raises the formation energy by 0.084 eV per atom, to −1.299."]}, "run_times": {"this_calculation": ["r²SCAN single point, 2 runs (10 atoms): 8 s (36 k-points) and 10 s (48 k-points, spin-polarised) on 4 vCPUs (Intel Xeon).", "r²SCAN relaxation (10 atoms, 48 k-points, 7 steps): 14 s on 4 vCPUs (Intel Xeon).", "r²SCAN relaxation (10 atoms, 200 k-points, 2 steps): 6 s on 16 vCPUs (AMD EPYC).", "r²SCAN single point with band energies (10 atoms, 48 k-points, bands at 121 k-points): 5 s on 16 vCPUs (AMD EPYC).", "r²SCAN single point with band energies, 2 runs (10 atoms, 48 k-points): 14 s (bands at 20 k-points) and 17 s (bands at 47 k-points) on 4 vCPUs.", "r²SCAN+SOC single point with band energies, 2 runs (10 atoms, 36 k-points): 6 s (bands at 12 k-points) and 11 s (with a search for the band edges over many further k-points) on 16 vCPUs (AMD EPYC).", "Together these used 12 vCPU-minutes."]}}